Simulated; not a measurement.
{"formula": "La3BiO7", "space_group": "Cmcm", "property": "relaxed structure and formation energy", "method": {"name": "r²SCAN", "program": "dft", "known_error": "On oxides and halides in our tests, it missed measured formation enthalpies by 0.07 eV per atom and volumes by 1% on average. Its competing phases and elements may have used one too. Put on one zero, their energies agreed within 0.13 meV per atom in nine of ten, but about one magnetic run in fifty ended in another state."}, "notes": ["A learned potential took the relaxation's first steps, and DFT finished it. No distortion of lower symmetry was looked for, except any that an order of spins or orbitals brings, so the crystal may be unstable against one.", "The values with spin–orbit coupling rest on a further run, with no atom moved. All the others leave it out. In our tests on four compounds of Pb, formation energies lay 0.12 eV per atom below measured enthalpies on average without the coupling, and 0.03 below with it.", "The hull is built from a list of measured and predicted phases of these elements, in the same method. Most of those were relaxed by a learned potential and then loosely by DFT, which in a few left the potential's cell as it was.", "Without spin–orbit coupling, which lowers free atoms of Tl, Pb, Bi and Po, the cohesive energy is too high.", "A label such as La1 counts that element's sites, in the structure's order.", "The formation energy is relative to double hcp La, rhombohedral Bi and O₂ molecules.", "The gap in r²SCAN is typically 20 to 30% too narrow, by our tests."], "structure": {"cell": {"a": 7.856, "b": 11.203, "c": 7.996}, "sites": [["La", "4a", 0, 0, 0], ["La", "8g", 0.2358, 0.2642, 0.25], ["Bi", "4b", 0, 0.5, 0], ["O", "4c", 0, 0.1349, 0.25], ["O", "4c", 0, 0.4314, 0.25], ["O", "4c", 0, 0.8718, 0.25], ["O", "16h", 0.198, 0.3763, 0.5275]], "relaxed_in": "r²SCAN", "before_relaxation": {"source": "a calculated one from the Alexandria database", "space_group": "Cmcm", "cell": {"a": 7.91, "b": 11.267, "c": 8.051}, "sites": [["La", "4a", 0, 0, 0], ["La", "8g", 0.2361, 0.2637, 0.25], ["Bi", "4b", 0, 0.5, 0], ["O", "4c", 0, 0.1357, 0.25], ["O", "4c", 0, 0.4276, 0.25], ["O", "4c", 0, 0.8719, 0.25], ["O", "16h", 0.201, 0.3753, 0.5276]]}}, "values": {"formation_energy_eV_per_atom": -2.929, "energy_above_hull_meV_per_atom": 0, "cohesive_energy_eV_per_atom": 6.02, "band_gap_eV": 1.83, "gap_is_direct": false, "least_direct_gap_eV": 2.09, "density_g_per_cm3": 6.96, "volume_Å3_per_atom": 15.99, "magnetic_order": "none", "formation_energy_with_spin_orbit_eV_per_atom": -2.887, "band_gap_with_spin_orbit_eV": 1.86, "least_direct_gap_with_spin_orbit_eV": 2.11, "dimensions_of_bonding": 3, "is_polar": false, "nearest_neighbours_Å": {"Bi–O": 2.09, "La–O": 2.35}, "neighbours": {"La1": "8 O (2 at 2.46, 2 at 2.51 and 4 at 2.76 Å) [LaO₈ cube]", "La2": "7 O at 2.35 to 2.63 Å", "Bi": "6 O (4 at 2.09 and 2 at 2.14 Å) [BiO₆ octahedron, angles 82 to 98°]", "O1 and O3": "4 La at 2.35 to 2.51 Å", "O2": "2 Bi at 2.14 Å (138° apart) and 2 La at 2.63 Å", "O4": "1 Bi at 2.09 Å and 3 La (1 at 2.43, 1 at 2.57 and 1 at 2.76 Å)"}, "shortest_distances_of_other_pairs_Å": {"La–La": 3.7, "La–Bi": 3.8, "Bi–Bi": 4.0}, "lowest_mixture_of_other_formulas": [{"formula": "La2O2(O2)", "space_group": "C2/m", "share_of_atoms": 0.409, "formation_energy_eV_per_atom": -3.141, "structure_is_by_analogy": true}, {"formula": "La3Bi5O12", "space_group": "I-43m", "share_of_atoms": 0.303, "formation_energy_eV_per_atom": -2.251, "structure_is_by_analogy": true}, {"formula": "La6BiO12", "space_group": "R-3", "share_of_atoms": 0.288, "formation_energy_eV_per_atom": -3.125, "structure_is_from": "Alexandria"}], "energy_above_that_mixture_meV_per_atom": -62}, "notes_on_the_results": {"notes": ["Through its 8 O, La1 shares edges with 10 La and 2 Bi. Through its 7 O, La2 shares edges with 7 La and 2 Bi, and corners with 1 La and 2 Bi. Through its 6 O, Bi shares edges with 6 La, and corners with 4 La and 2 Bi (Bi–O–Bi 138°).", "Another structure of this formula, one built by analogy with a form of La₃SbO₇, in space group Cmcm too but with its atoms arranged differently, lies 10 meV per atom above the crystal.", "The relaxed crystal is itself among the listed phases, one from Alexandria.", "No moments survive from a start with parallel spins.", "The band gap is indirect, from the zone-boundary point k = (0, 1, 0) to Γ. The least direct gap lies at a point near k = (0, 0.16, 0). Here k is in the reciprocal axes of the conventional cell."]}, "run_times": {"relaxation_and_ground_state": ["The learned potential PET-MAD, first guess at the structure, which DFT may not use (22 atoms): 11 s on 4 vCPUs (Intel Xeon).", "r²SCAN single point, 3 runs (22 atoms): from 13 s (16 k-points) to 19 s (128 k-points) on 4 vCPUs, summing to 50 s.", "r²SCAN relaxation (22 atoms, 36 k-points, 5 steps): 17 s on 4 vCPUs (Intel Xeon 6975P-C).", "r²SCAN single point with band energies, 3 runs (22 atoms, 36 k-points): from 9 s (bands at 9 k-points) to 38 s (bands at 52 k-points) on 4 vCPUs, summing to 63 s.", "r²SCAN+SOC single point with band energies (22 atoms, 16 k-points, bands at 13 k-points): 3 s on one H100 GPU.", "Together these used 9.4 vCPU-minutes and 3 s of an H100."]}}